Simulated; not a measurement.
{"formula": "Os2B3", "space_group": "P6_3/mmc", "property": "optical response and colour of a metal", "method": {"name": "r²SCAN", "program": "dft", "known_error": "In our tests on 21 metals, its reflectance near 633 nm missed the measured one by 4 percentage points in the median, but by 19 to 28 in copper, TiN and AuAl₂, and in an earlier test by 38 in VN."}, "notes": ["The spectrum is that of independent particles, without local fields or spin–orbit coupling. The free electrons' damping isn't calculated, but taken as 0.1 eV. The transitions between bands are smeared by 0.1 eV, and their lifetimes, which would smooth peaks and dips, are left out.", "A reflectance is a flat surface's at normal incidence, and the colour is that of its mirror reflection in daylight. They and ε are means over polarisations. The film is free-standing and has that mean ε, and the sunlight is AM1.5G. The sphere is far smaller than the wavelength, and a value for a range is a mean over photon energy. The dip is the lowest clear local minimum from 390 to 750 nm, and its place is only rough.", "The lowest plasmon is taken as the first energy at which ε₁ rises through zero with an ε₂ under 2, or under 5 if that zero is sharp."], "structure": {"cell": {"a": 2.928, "c": 12.87}, "sites": [["Os", "4f", "1/3", "2/3", 0.6399], ["B", "2c", "1/3", "2/3", 0.25], ["B", "4f", "1/3", "2/3", 0.031]], "relaxed_in": "r²SCAN", "starting_structure": "a calculated one from the Materials Project"}, "values": {"unscreened_plasma_energy_of_free_electrons_eV": 4.92, "least_unscreened_plasma_energy_over_polarisations_eV": 3.71, "polarisation_of_plasmon_and_onset": "across c", "lowest_plasmon_eV": null, "interband_onset_eV": null, "reflectance_percent": {"450 nm": 43, "550 nm": 37, "633 nm": 36, "650 nm": 37}, "permittivity_at_633_nm": {"ε1": 7.8, "ε2": 10}, "dip_in_reflectance": {"wavelength_nm": 610, "reflectance_percent": 36}, "interband_ε2": {"0.5 eV": 17, "0.75 eV": 21, "1 eV": 16, "1.25 eV": 13, "1.5 eV": 13, "2 eV": 9.9, "3 eV": 13, "5 eV": 18}, "colour_CIELAB": {"L*": 68, "a*": -1, "b*": -6, "C*": 6}, "sunlight_absorbed_by_an_opaque_piece_percent": 52, "daylight_through_a_10_nm_film_percent": 37, "width_of_hyperbolic_range_eV": 0.0, "absorption_of_a_small_sphere_in_water_um2_per_um3": {"400 to 700 nm": 9.1, "700 to 1350 nm": 8.7}, "mean_interband_ε2_from_800_to_2500_nm": 16}, "ground_state": {"method": "r²SCAN", "program": "dft", "energy_above_hull_meV_per_atom": 0, "magnetic_order": "none"}, "notes_on_the_results": {"notes": ["The free electrons' plasma energy is 4.92 eV (5.4 across c and 3.7 along c). The plasmon is given for light polarised across c, where the crystal conducts best. That polarisation's ε₁ first rises through zero at 1.38 eV, but with an ε₂ of 10 that is too damped to count as a plasmon. That polarisation has no plasmon up to 24 eV.", "Up to 8 eV, the mean ε₂ of the transitions between bands has local peaks of 21 at 0.8 eV, 17 at 3.8 eV and 18 at 5.0 eV. For light polarised across c, the ε₂ of the transitions between bands is already over 1 at 0.3 eV, the lowest energy that is looked at, so no onset is given.", "At 633 nm, by axis, ε is 7.1 + 8.3i across c and 9.1 + 15i along c. Depending on the polarisation, it reflects 33% across c and 43% along c, a contrast of 10 points.", "Between 0.5 and 5 eV, a small sphere of it in water absorbs with its most prominent peak at 1.42 eV, where its cross-section for each volume is 10 μm² per μm³ and ε is 0.79 + 10i for the polarisation that absorbs most. By 5 eV that cross-section has risen further, to 33. The sphere's plasmon needs ε₁ near −3.5 and a small ε₂.", "From 5.06 eV to 7.51 eV, ε₁ is negative for one polarisation and positive for another, and that is the widest of several such stretches. But to count as hyperbolic it has to be larger in size than ε₂ in both, and no such range is 0.05 eV wide. Within that stretch it comes nearest at 5.92 eV, where ε is 3.7 + 8.5i across c and −6.5 + 11i along c."]}, "run_times": {"this_property": ["r²SCAN single point with independent-particle optics (10 atoms, 900 k-points, 54 empty bands): 13 min on 4 vCPUs (AMD EPYC)."]}}